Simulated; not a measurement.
{"formula": "CaHfZnSb3", "space_group": "P2_1/m", "property": "relaxed structure and formation energy", "method": {"name": "r²SCAN+rVV10", "program": "dft"}, "notes": ["A learned potential took the relaxation's first steps, and DFT finished it. No distortion of lower symmetry was looked for, except any that an order of spins or orbitals brings, so the crystal may be unstable against one.", "The values with spin–orbit coupling rest on a further run, with no atom moved. All the others leave it out.", "The hull is built from a list of measured and predicted phases of these elements, in the same method. Most of those were relaxed by a learned potential and then loosely by DFT, which in a few left the potential's cell as it was.", "In our tests the cohesive energies of 22 transition metals missed by 0.4 eV per atom on average, and a compound carries its elements' errors in proportion.", "The states at the Fermi level are averaged over about 0.1 eV.", "A label such as Sb1 counts that element's sites, in the structure's order.", "Our list of phases has no other structure of this formula, so none was compared."], "values": {"formation_energy_eV_per_atom": -0.579, "energy_above_hull_meV_per_atom": 80, "cohesive_energy_eV_per_atom": 3.74, "band_gap_eV": 0.0, "states_at_fermi_level_per_eV_per_atom": 0.25, "unenhanced_sommerfeld_coefficient_mJ_per_K2_per_mol_of_atoms": 0.58, "density_g_per_cm3": 6.86, "volume_Å3_per_atom": 26.18, "magnetic_order": "none", "formation_energy_with_spin_orbit_eV_per_atom": -0.584, "band_gap_with_spin_orbit_eV": 0.0, "states_at_fermi_level_with_spin_orbit_per_eV_per_atom": 0.25, "dimensions_of_bonding": 3, "is_polar": false, "nearest_neighbours_Å": {"Zn–Sb": 2.66, "Hf–Sb": 2.87, "Ca–Sb": 3.22}, "neighbours": {"Ca": "7 Sb at 3.22 to 3.36 Å and 3 Zn (1 at 3.62 and 2 at 3.67 Å)", "Hf": "6 Sb at 2.87 to 2.93 Å and 2 Zn at 3.29 Å", "Zn": "4 Sb (1 at 2.66, 2 at 2.68 and 1 at 2.81 Å), 2 Zn at 3.01 Å, 2 Hf at 3.29 Å and 3 Ca (1 at 3.62 and 2 at 3.67 Å)", "Sb1": "1 Zn at 2.66 Å, 2 Hf at 2.87 Å and 2 Ca at 3.25 Å", "Sb2": "3 Hf (2 at 2.91 and 1 at 2.92 Å) and 2 Ca at 3.22 Å", "Sb3": "3 Zn (2 at 2.68 and 1 at 2.81 Å), 1 Hf at 2.93 Å and 3 Ca (2 at 3.23 and 1 at 3.36 Å)"}, "shortest_distances_of_other_pairs_Å": {"Sb–Sb": 3.6, "Ca–Hf": 3.92}, "lowest_mixture_of_other_formulas": [{"formula": "CaZn2Sb2", "space_group": "P-3m1", "share_of_atoms": 0.36, "formation_energy_eV_per_atom": -0.552, "structure_is_from": "the Materials Project"}, {"formula": "Hf5Sb9", "space_group": "P4/n", "share_of_atoms": 0.318, "formation_energy_eV_per_atom": -0.523, "structure_is_from": "the Materials Project"}, {"formula": "CaHfSb2", "space_group": "R-3m", "share_of_atoms": 0.212, "formation_energy_eV_per_atom": -0.911, "structure_is_from": "Alexandria"}, {"formula": "Ca11Zn6Sb12", "space_group": "C2/m", "share_of_atoms": 0.11, "formation_energy_eV_per_atom": -0.919, "structure_is_by_analogy": true}], "energy_above_that_mixture_meV_per_atom": 80}, "structure": {"cell": {"a": 7.545, "b": 4.166, "c": 10.445, "beta": 106.87}, "sites": [["Ca", "2e", 0.2551, 0.25, 0.3083], ["Hf", "2e", 0.6806, 0.25, 0.164], ["Zn", "2e", 0.0917, 0.25, 0.6014], ["Sb", "2e", 0.0646, 0.25, 0.85], ["Sb", "2e", 0.5986, 0.25, 0.8735], ["Sb", "2e", 0.7161, 0.25, 0.4506]], "relaxed_in": "r²SCAN+rVV10", "before_relaxation": {"source": "a calculated one from the Alexandria database", "space_group": "P2_1/m", "cell": {"a": 7.462, "b": 4.234, "c": 10.518, "beta": 105.8}, "sites": [["Ca", "2e", 0.2484, 0.25, 0.3087], ["Hf", "2e", 0.6806, 0.25, 0.1667], ["Zn", "2e", 0.0964, 0.25, 0.6066], ["Sb", "2e", 0.0652, 0.25, 0.8565], ["Sb", "2e", 0.6009, 0.25, 0.8763], ["Sb", "2e", 0.7117, 0.25, 0.4518]]}}, "notes_on_the_results": {"notes": ["The formation energy is relative to fcc Ca, hcp Hf, hcp Zn and rhombohedral Sb.", "No lower state came from starting with parallel spins.", "Its electrons could fill whole bands, but these overlap the next by at least 1.57 eV."], "on_the_method": {"known_error": "On compounds with a large volume per atom in our tests, it missed measured formation enthalpies by 0.06 eV per atom and volumes by 1.7% on average. Its competing phases and elements may have used any of our builds. Put on one zero, their energies agreed within 0.13 meV per atom in nine of ten, but about one magnetic run in fifty ended in another state."}}, "run_times": {"relaxation_and_ground_state": ["The learned potential PET-MAD, first guess at the structure, which DFT may not use (12 atoms): 13 s on 4 vCPUs (Intel Xeon).", "r²SCAN+rVV10 single point (12 atoms, 36 k-points, spin-polarised): 22 s on 4 vCPUs (Intel Xeon).", "r²SCAN+rVV10 single point, 4 runs (12 atoms): from 10 s (120 k-points, light settings) to 21 s (300 k-points) on 16 vCPUs (Intel Xeon), summing to 60 s.", "r²SCAN+rVV10 relaxation, 3 runs (12 atoms): from 18 s (120 k-points, 7 steps) to 38 s (300 k-points, 6 steps) on 16 vCPUs (Intel Xeon), summing to 89 s.", "r²SCAN+rVV10 single point with band energies (12 atoms, 144 k-points, bands at 213 k-points): 18 s on 16 vCPUs (Intel Xeon).", "r²SCAN+rVV10 single point with density of states (12 atoms, 70 k-points, 560-point k-mesh for the density of states): 12 s on 16 vCPUs (Intel Xeon).", "r²SCAN+rVV10+SOC single point with density of states (12 atoms, 70 k-points, 560-point k-mesh for the density of states): 79 s on 16 vCPUs (Intel Xeon).", "Together these used 71 vCPU-minutes."]}}